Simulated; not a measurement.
{"formula": "Ba3Ga2Al3", "space_group": "Cmcm", "property": "electric field gradients and quadrupole couplings", "method": {"name": "r²SCAN", "program": "dft", "known_error": "In our tests on 74 crystals, 83 quadrupole couplings of various elements lay typically 10% from the measured ones, and within 25% four times in five, though small ones can be far off."}, "notes": ["The gradients are for atoms at rest. Vzz is the tensor's principal value of largest size. A coupling is the size of eQVzz/h, for the isotope's tabulated quadrupole moment Q (Stone, IAEA, INDC(NDS)-0833, 2021). A site's number counts its element's sites in the structure's order."], "caution": "Some of these results are doubtful; see the notes after them.", "structure": {"cell": {"a": 4.453, "b": 13.11, "c": 16.432}, "sites": [["Ba", "4c", 0, 0.1416, 0.25], ["Ba", "8f", 0, 0.442, 0.1003], ["Ga", "8f", 0, 0.2625, 0.6106], ["Al", "4c", 0, 0.8451, 0.25], ["Al", "8f", 0, 0.1799, 0.0362]], "relaxed_in": "r²SCAN", "starting_structure": "a calculated one from the Alexandria database"}, "values": {"sites": {"Ba1": {"Vzz_1e21_V_per_m2": -3.47, "asymmetry": 0.34, "isotope": "137Ba", "quadrupole_coupling_size_MHz": 19.8, "highest_NQR_line_MHz": 10.1}, "Ba2": {"Vzz_1e21_V_per_m2": 8.78, "asymmetry": 0.06, "isotope": "137Ba", "quadrupole_coupling_size_MHz": 50.1, "highest_NQR_line_MHz": 25.1}, "Ga": {"Vzz_1e21_V_per_m2": 3.61, "asymmetry": 0.17, "isotope": "69Ga", "quadrupole_coupling_size_MHz": 14.9, "highest_NQR_line_MHz": 7.5}, "Al1": {"Vzz_1e21_V_per_m2": 1.22, "asymmetry": 0.28, "Vzz_axis": "along a", "isotope": "27Al", "quadrupole_coupling_size_MHz": 4.34, "highest_NQR_line_MHz": 1.28}, "Al2": {"Vzz_1e21_V_per_m2": -1.42, "asymmetry": 0.64, "Vzz_axis": "at 40° to its shortest bond (to Ga)", "isotope": "27Al", "quadrupole_coupling_size_MHz": 5.03, "highest_NQR_line_MHz": 1.41}}}, "ground_state": {"method": "r²SCAN", "program": "dft", "energy_above_hull_meV_per_atom": 46, "magnetic_order": "none"}, "notes_on_the_results": {"notes": ["By Löwdin's projections, Al1's p orbital along the axis of Vzz holds 0.68 electrons, and the two across it 0.72 each on average; Al2's p orbital along the axis of Vzz holds 0.72 electrons, and the two across it 0.67 each on average. These counts move charge from anions to cations, so they compare only between sites with like neighbours, and to about 0.03 electron. In our tests an imbalance of under 0.2 electron followed the gradient poorly.", "At Ba1, Ba2 and Ga, a coarser mesh of k-points may change the gradient by up to a quarter, or by 0.04 × 10²¹ V/m² where it is small.", "The remaining notes are on the crystal's structure and ground state.", "The crystal lies 46 meV per atom above another structure of this formula, one from the Materials Project in space group P6_3/mmc."]}, "run_times": {"this_property": ["r²SCAN single point with electric field gradients, 2 runs (16 atoms): 12 s (192 k-points) and 20 s (450 k-points) on 16 vCPUs (AMD EPYC).", "r²SCAN single point (16 atoms, 192 k-points): 18 s on 16 vCPUs (AMD EPYC).", "Together these used 13 vCPU-minutes."]}}